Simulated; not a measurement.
{"formula": "Li2TlSbBr6", "space_group": "R-3", "property": "electric field gradients and quadrupole couplings", "method": {"name": "r²SCAN+rVV10", "program": "dft", "known_error": "In our tests on 74 crystals, 83 quadrupole couplings of various elements lay typically 10% from the measured ones, and within 25% four times in five, though small ones can be far off."}, "notes": ["The gradients are for atoms at rest. Vzz is the tensor's principal value of largest size. A coupling is the size of eQVzz/h, for the isotope's tabulated quadrupole moment Q (Stone, IAEA, INDC(NDS)-0833, 2021).", "Spin–orbit coupling is left out, which can move the gradients at and beside Tl and Sb. In our tests it moved some heavy elements' by next to nothing, and Bi's in Bi₂Se₃ by over half.", "We haven't compared a gradient at Tl with measurement, so the known error doesn't cover it.", "The remaining notes are on the crystal's structure and ground state.", "Without spin–orbit coupling, the gap in r²SCAN+rVV10 of a halide of Tl or Pb is typically about 10% too narrow.", "With spin–orbit coupling a gap in r²SCAN+rVV10 is usually too narrow, so it needn't be nearer the real one than the gap without."], "structure": {"cell": {"a": 6.871, "c": 23.375}, "sites": [["Li", "6c", 0, 0, 0.1687], ["Tl", "3a", 0, 0, 0], ["Sb", "3b", 0, 0, 0.5], ["Br", "18f", 0.0056, 0.3421, 0.4332]], "relaxed_in": "r²SCAN+rVV10", "starting_structure": "a calculated one from the Alexandria database"}, "values": {"sites": {"Li": {"Vzz_1e21_V_per_m2": 0.0}, "Tl": {"Vzz_1e21_V_per_m2": -8.58, "asymmetry": 0.0}, "Sb": {"Vzz_1e21_V_per_m2": 0.69, "asymmetry": 0.0, "isotope": "121Sb", "quadrupole_coupling_size_MHz": 9.09, "highest_NQR_line_MHz": 2.73}, "Br": {"Vzz_1e21_V_per_m2": 21.3, "asymmetry": 0.17, "Vzz_axis": "towards a neighbouring Sb", "isotope": "79Br", "quadrupole_coupling_size_MHz": 159, "highest_NQR_line_MHz": 79.9}}}, "ground_state": {"method": "r²SCAN+rVV10", "program": "dft", "energy_above_hull_meV_per_atom": 35, "magnetic_order": "none"}, "notes_on_the_results": {"notes": ["By Löwdin's projections, Br's p orbital along the axis of Vzz holds 1.66 electrons, and the two across it 1.91 each on average. These counts move charge from anions to cations, so they compare only between sites with like neighbours, and to about 0.03 electron. In our tests such counts followed large changes of a gradient, but not always those of about 10%.", "At Li, Vzz is under 0.005 in size, and is counted as zero."]}, "run_times": {"this_property": ["r²SCAN+rVV10 single point with electric field gradients (10 atoms, 196 k-points): 8 s on 16 vCPUs (Intel Xeon).", "r²SCAN+rVV10 single point (10 atoms, 196 k-points): 9 s on 16 vCPUs (Intel Xeon).", "Together these used 4.5 vCPU-minutes."]}}